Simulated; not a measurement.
{"material": "amorphous SiO₂/largely crystalline HfO₂ with an oxide layer of 50% Be and 50% V", "family": "dipole layers between amorphous silica and largely crystalline hafnia", "design": {"dopant": "V", "codopant": "Be", "share": 50}, "added_cations_1e14_per_cm2": {"Be": 3.63, "V": 3.63}, "method": "Learned potentials made this structure. NEP89 quenched the two films, and PET-MAD relaxed them, and then, with every mass set to 25 u, melted the middle of the stack at 5000 K, held it at 3200 K for 4.5 ps, cooled it to 1400 K in 9 ps and then to 100 K, and relaxed it. r²SCAN at 500 eV (PAW, Γ point, dipole correction) then relaxed it for up to 12 steps, towards 0.12 eV/Å. Atoms tagged 0 stayed where the potentials put them, and those tagged 2 moved as one body. The undoped stacks' and crystalline oxides' values were calculated beforehand in the DFT code, with the same PAW files. A threshold shift is the vacuum step of a blank, which is the same stack with a layer of HfO₂, less this stack's.", "check_against_measurements": "This method missed its check: for six elements, differences between mean shifts were 0.32 V off, where 0.25 was allowed and predicting no change gives 0.44. That supports a large change's direction, and not its size. The other quantities are unchecked. No measured shift was compared for Be. No measured shift was compared for V.", "limits": "There is no silicon channel, gate metal or fixed charge, and the layer was put at the interface by hand. The potentials have no explicit long-range electrostatics. PET-MAD's energies favour large dipoles more than r²SCAN's do, so it probably exaggerates differences between layers. The slab's free faces can set its gap. The melt's height is fixed by an assumed volume for each oxide, which the added thickness mostly repeats.", "note": "This is one small glass. Its step scatters from glass to glass by 0.6 to 1.2 V, depending on the layer, so only the mean of many is a prediction. A state's shares are as the DFT code divides it among the atoms, and another division would give other shares.", "zero_of_the_shifts": "The blank only adds HfO₂ to HfO₂, which should shift nothing, yet its vacuum step lies 0.26 ± 0.05 V from that of the stack with no layer, for an unknown cause. So the zero of these shifts is unsure by about that much, and those from the blank were mostly more negative than the measured ones.", "threshold_shift_of_all_cells_V": {"mean": 0.004, "standard_error": 0.084, "cells": 123, "mean_from_the_stack_with_no_layer": 0.261}, "r2SCAN": {"vacuum_step_hafnia_less_silica_eV": -0.543, "slab_gap_eV": 1.629, "highest_filled_state_shares": {"O": 0.96, "Si": 0.0, "Hf": 0.04, "V": 0.0, "Be": 0.0}, "lowest_empty_state_shares": {"O": 0.29, "Si": 0.02, "Hf": 0.0, "V": 0.68, "Be": 0.0}, "threshold_shift_V": -1.248, "largest_force_left_eV_per_angstrom": 0.095, "dopants": {"Be": {"effective_coordination_number": 3.26, "oxygen_bond_angstrom": 1.573, "share_of_its_oxygens_on_Si": 0.43, "share_of_its_oxygens_on_Hf": 0.57}, "V": {"effective_coordination_number": 3.58, "oxygen_bond_angstrom": 1.705, "share_of_its_oxygens_on_Si": 0.38, "share_of_its_oxygens_on_Hf": 0.44}}, "Si_O_Si_bridges": 39, "oxygens_on_one_Si": 18, "O_O_bonds": 0}, "structure_from_the_learned_potentials": {"cell_angstrom": [10.5, 10.5, 29.0], "elements": "O O Si O Si O Si O O O O Si O Si O O Si O O O O O O Si O O O O Si O O O Si Si Si O O Si O O Si O Si O O Si Si O O Si O Si Si O Si Si O O O O O O O O O O O Si O O Si Si Hf O O Hf O Hf Hf O O O O O O Hf O Hf O O O O O Hf Hf O Hf Hf O O Hf Hf O O Hf Hf Hf O O Hf O Hf O O O O O O Hf Hf O O O Hf O Hf O O O O O O O O O O O O Hf O O O Hf Hf O O O V V O O O O O V O O O Be Be Be O O Be O V", "tags": "1110001100010010101011111100111101111010010011000101000010111001101101012222221122122222112122221221112112112121112222121212112111211111211211211111111111111111111111", "positions_angstrom": [[7.056, 3.34, 10.654], [3.53, 6.396, 9.303], [8.4, 4.819, 14.401], [10.055, 2.446, 9.015], [4.059, 4.326, 6.065], [10.076, 6.903, 7.857], [1.346, 0.08, 11.548], [9.184, 3.413, 14.383], [9.13, 8.247, 5.978], [6.52, 6.773, 7.82], [8.006, 0.011, 5.91], [3.884, 7.85, 9.9], [5.602, 4.932, 5.999], [1.937, 6.441, 5.757], [1.166, 7.264, 9.813], [5.473, 0.71, 6.648], [8.17, 8.177, 11.5], [7.048, 4.171, 8.052], [9.464, 7.103, 11.681], [9.766, 10.467, 7.763], [8.827, 0.603, 10.278], [5.526, 7.87, 9.942], [3.504, 9.19, 9.054], [3.177, 0.295, 9.274], [3.29, 4.019, 10.166], [0.132, 0.94, 12.13], [3.003, 5.303, 5.219], [2.064, 6.485, 7.382], [8.522, 1.936, 14.404], [1.261, 0.132, 16.03], [1.23, 4.61, 8.798], [2.658, 4.724, 12.674], [3.913, 1.186, 6.492], [9.058, 0.545, 11.873], [7.61, 4.467, 9.591], [6.857, 7.653, 12.165], [2.704, 10.389, 12.37], [9.46, 9.825, 6.273], [8.068, 8.201, 9.857], [7.665, 1.368, 8.105], [1.809, 9.397, 6.015], [8.66, 9.524, 12.22], [6.841, 5.403, 6.997], [6.835, 9.361, 8.024], [8.217, 1.494, 12.855], [0.102, 3.812, 9.661], [6.793, 7.977, 8.879], [0.389, 10.054, 5.489], [3.007, 0.001, 5.782], [3.908, 0.931, 11.958], [3.948, 2.685, 5.773], [2.849, 4.949, 8.906], [1.074, 7.456, 8.218], [0.328, 6.162, 5.452], [9.141, 1.09, 8.779], [9.542, 6.713, 6.33], [5.746, 3.367, 12.997], [3.537, 4.511, 7.546], [4.282, 0.765, 10.371], [7.854, 5.054, 12.88], [9.23, 4.674, 9.715], [3.166, 1.264, 7.937], [1.465, 8.93, 7.577], [0.858, 3.569, 11.091], [3.361, 7.867, 11.417], [2.218, 7.992, 5.253], [3.067, 2.3, 12.102], [2.73, 10.251, 16.62], [8.254, 5.712, 6.217], [1.709, 0.436, 9.994], [6.946, 0.243, 7.154], [2.45, 3.65, 11.518], [9.799, 8.788, 23.344], [2.796, 2.291, 21.775], [8.044, 4.695, 23.77], [8.048, 0.881, 22.255], [9.794, 2.293, 21.772], [4.546, 0.881, 22.258], [3.529, 6.458, 12.825], [8.187, 1.003, 20.109], [2.796, 7.538, 21.758], [1.047, 9.933, 23.776], [8.612, 8.761, 19.629], [8.05, 9.937, 23.776], [9.798, 5.011, 21.956], [6.298, 8.79, 23.348], [6.296, 10.265, 21.966], [1.049, 6.126, 22.238], [6.519, 9.865, 18.55], [6.337, 4.624, 18.318], [4.544, 9.936, 23.781], [4.834, 6.325, 20.137], [9.802, 7.539, 21.756], [2.798, 3.544, 23.356], [6.297, 3.547, 23.351], [8.045, 2.251, 23.727], [2.789, 1.726, 19.565], [9.796, 3.545, 23.354], [9.799, 10.265, 21.96], [9.528, 0.97, 15.133], [5.376, 0.855, 14.851], [5.944, 3.605, 16.347], [4.549, 2.249, 23.732], [3.248, 3.526, 19.068], [6.025, 8.03, 19.736], [1.048, 0.88, 22.254], [9.825, 10.408, 19.554], [3.03, 6.504, 18.298], [1.047, 7.49, 23.714], [9.743, 7.112, 19.482], [1.048, 4.689, 23.772], [4.388, 5.033, 18.679], [3.878, 10.282, 15.548], [4.252, 8.809, 19.727], [6.297, 5.012, 21.95], [8.05, 7.496, 23.709], [6.293, 2.292, 21.771], [2.799, 5.009, 21.958], [3.093, 6.673, 16.248], [8.048, 6.13, 22.236], [6.462, 9.698, 15.729], [4.549, 4.693, 23.772], [7.9, 6.237, 20.041], [2.797, 8.787, 23.346], [0.996, 0.987, 20.13], [0.194, 8.857, 16.645], [1.043, 2.246, 23.728], [6.21, 7.498, 17.732], [1.421, 6.01, 15.536], [0.33, 7.023, 17.621], [6.299, 7.542, 21.757], [0.194, 8.23, 14.891], [0.334, 4.119, 17.039], [2.416, 8.641, 16.989], [2.959, 0.64, 17.939], [4.352, 5.062, 16.63], [4.551, 7.496, 23.709], [3.952, 7.141, 14.569], [6.368, 1.209, 19.348], [2.797, 10.264, 21.962], [8.886, 5.635, 17.881], [4.559, 1.05, 20.162], [4.548, 6.128, 22.237], [2.472, 7.859, 19.64], [9.916, 0.247, 17.631], [4.577, 2.5, 15.487], [5.194, 5.724, 11.966], [0.6, 7.446, 11.498], [6.469, 4.37, 12.026], [0.651, 9.102, 11.568], [8.627, 8.522, 16.845], [1.282, 6.819, 12.928], [5.142, 0.683, 12.912], [7.192, 4.849, 15.438], [10.239, 5.539, 16.701], [9.564, 5.857, 14.932], [1.037, 6.392, 20.175], [6.964, 5.77, 10.258], [7.586, 5.393, 18.734], [10.428, 0.897, 16.295], [6.136, 6.744, 11.169], [7.088, 2.031, 15.173], [6.24, 2.156, 17.741], [0.478, 6.783, 14.468], [0.726, 8.854, 19.32], [7.015, 8.914, 17.08]]}, "structure_after_r2SCAN": {"cell_angstrom": [10.5, 10.5, 29.0], "elements": "O O Si O Si O Si O O O O Si O Si O O Si O O O O O O Si O O O O Si O O O Si Si Si O O Si O O Si O Si O O Si Si O O Si O Si Si O Si Si O O O O O O O O O O O Si O O Si Si Hf O O Hf O Hf Hf O O O O O O Hf O Hf O O O O O Hf Hf O Hf Hf O O Hf Hf O O Hf Hf Hf O O Hf O Hf O O O O O O Hf Hf O O O Hf O Hf O O O O O O O O O O O O Hf O O O Hf Hf O O O V V O O O O O V O O O Be Be Be O O Be O V", "tags": "1110001100010010101011111100111101111010010011000101000010111001101101012222221122122222112122221221112112112121112222121212112111211111211211211111111111111111111111", "positions_angstrom": [[7.068, 3.333, 10.667], [3.545, 6.402, 9.289], [8.446, 4.741, 14.43], [10.055, 2.446, 9.015], [4.059, 4.326, 6.065], [10.076, 6.903, 7.857], [1.37, 0.075, 11.547], [9.212, 3.32, 14.459], [9.13, 8.247, 5.978], [6.52, 6.773, 7.82], [8.006, 0.011, 5.91], [3.899, 7.851, 9.904], [5.602, 4.932, 5.999], [1.937, 6.441, 5.757], [1.178, 7.256, 9.814], [5.473, 0.71, 6.648], [8.196, 8.163, 11.488], [7.048, 4.171, 8.052], [9.496, 7.094, 11.668], [9.766, 10.467, 7.763], [8.832, 0.617, 10.287], [5.54, 7.867, 9.952], [3.526, 9.198, 9.06], [3.197, 0.304, 9.284], [3.286, 4.024, 10.166], [0.155, 0.931, 12.129], [3.003, 5.303, 5.219], [2.064, 6.485, 7.382], [8.551, 1.845, 14.484], [1.283, 0.062, 16.061], [1.232, 4.606, 8.787], [2.693, 4.731, 12.675], [3.913, 1.186, 6.492], [9.082, 0.534, 11.881], [7.607, 4.458, 9.596], [6.887, 7.649, 12.162], [2.725, 10.387, 12.369], [9.46, 9.825, 6.273], [8.081, 8.19, 9.845], [7.665, 1.368, 8.105], [1.809, 9.397, 6.015], [8.711, 9.501, 12.2], [6.841, 5.403, 6.997], [6.835, 9.361, 8.024], [8.257, 1.431, 12.92], [0.101, 3.818, 9.658], [6.793, 7.977, 8.879], [0.389, 10.054, 5.489], [3.007, 0.001, 5.782], [3.916, 0.95, 11.978], [3.948, 2.685, 5.773], [2.848, 4.957, 8.905], [1.074, 7.456, 8.218], [0.328, 6.162, 5.452], [9.141, 1.09, 8.779], [9.542, 6.713, 6.33], [5.77, 3.367, 13.046], [3.537, 4.511, 7.546], [4.294, 0.778, 10.387], [7.913, 4.984, 12.895], [9.226, 4.673, 9.699], [3.166, 1.264, 7.937], [1.465, 8.93, 7.577], [0.854, 3.601, 11.095], [3.379, 7.852, 11.421], [2.218, 7.992, 5.253], [3.041, 2.3, 12.091], [2.748, 10.15, 16.626], [8.254, 5.712, 6.217], [1.724, 0.434, 9.993], [6.946, 0.243, 7.154], [2.446, 3.664, 11.521], [10.067, 8.605, 23.461], [3.063, 2.108, 21.893], [8.312, 4.512, 23.888], [8.315, 0.698, 22.373], [10.061, 2.11, 21.89], [4.814, 0.698, 22.376], [3.554, 6.465, 12.855], [8.441, 0.861, 20.246], [3.063, 7.356, 21.876], [1.315, 9.75, 23.893], [8.848, 8.64, 19.776], [8.318, 9.754, 23.894], [10.065, 4.828, 22.074], [6.565, 8.607, 23.465], [6.563, 10.082, 22.084], [1.316, 5.943, 22.356], [6.734, 9.791, 18.708], [6.422, 4.564, 18.403], [4.811, 9.753, 23.899], [5.012, 6.218, 20.247], [10.07, 7.356, 21.874], [3.065, 3.361, 23.474], [6.564, 3.364, 23.469], [8.312, 2.068, 23.845], [3.04, 1.565, 19.632], [10.063, 3.362, 23.472], [10.066, 10.082, 22.078], [9.505, 0.876, 15.275], [5.378, 0.789, 14.919], [6.074, 3.504, 16.467], [4.816, 2.066, 23.85], [3.475, 3.383, 19.162], [6.237, 7.936, 19.874], [1.315, 0.697, 22.372], [10.076, 10.288, 19.673], [3.218, 6.526, 18.352], [1.315, 7.307, 23.832], [10.031, 7.041, 19.711], [1.315, 4.506, 23.89], [4.494, 4.976, 18.743], [3.84, 10.216, 15.49], [4.497, 8.731, 19.922], [6.565, 4.829, 22.068], [8.318, 7.314, 23.827], [6.56, 2.109, 21.889], [3.066, 4.826, 22.076], [3.191, 6.59, 16.294], [8.315, 5.947, 22.354], [6.397, 9.682, 15.888], [4.816, 4.51, 23.89], [8.243, 6.014, 20.033], [3.064, 8.604, 23.464], [1.26, 0.847, 20.246], [0.216, 8.722, 16.608], [1.31, 2.063, 23.846], [6.304, 7.445, 17.863], [1.475, 6.052, 15.591], [0.212, 6.928, 17.719], [6.567, 7.359, 21.875], [0.127, 8.171, 14.839], [0.695, 4.072, 17.141], [2.418, 8.534, 16.93], [3.073, 0.466, 17.984], [4.438, 4.975, 16.705], [4.818, 7.313, 23.827], [4.033, 7.072, 14.606], [6.636, 1.169, 19.498], [3.065, 10.081, 22.08], [8.904, 5.132, 17.655], [4.81, 0.926, 20.255], [4.815, 5.945, 22.355], [2.736, 7.747, 19.837], [10.057, 0.084, 17.75], [4.646, 2.373, 15.74], [5.228, 5.714, 11.998], [0.633, 7.432, 11.512], [6.494, 4.354, 12.059], [0.687, 9.087, 11.56], [8.639, 8.519, 16.85], [1.312, 6.808, 12.938], [5.132, 0.735, 12.96], [7.183, 4.764, 15.405], [10.35, 5.357, 16.757], [9.651, 5.731, 14.934], [1.334, 6.231, 20.288], [6.968, 5.761, 10.26], [7.777, 5.206, 18.742], [10.458, 0.776, 16.401], [6.159, 6.728, 11.184], [7.1, 1.964, 15.204], [6.584, 2.085, 17.871], [0.467, 6.708, 14.515], [0.982, 8.711, 19.582], [7.054, 8.878, 17.187]]}, "run_times": ["melt and quench of 2 cells with the learned potential PET-MAD, 64 runs (166 atoms): 1,975 to 5,824 s each on 4 vCPUs (AMD EPYC, Intel Xeon).", "r²SCAN relaxation, 127 runs (166 atoms): 112 to 1,187 s each on 16 vCPUs (AMD EPYC, Intel Xeon).", "HSE06 single point, 4 runs (166 atoms): 580 to 856 s each on 16 vCPUs (AMD EPYC, Intel Xeon)."]}